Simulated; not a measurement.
{"formula": "WMoSeS3", "space_group": "P3m1", "property": "point defect", "of": {"defect": "S vacancy", "site": ["S", "1b", "1/3", "2/3", 0.4305]}, "method": {"name": "HSE06 supercell at one k-point, with the atoms held where r²SCAN+rVV10 left them after a search in PBEsol, and corrected for its size", "program": "VASP 6.6.1, with our DFT code for the band gap and the permittivities, and pydefect 0.10.1 for the correction", "known_error": "Seven anion vacancies' levels were 0.5 eV from measured ones on average."}, "caution": "Some of these results are doubtful; see the notes after them.", "values": {"stable_charges": null, "transition_levels": null}, "structure": {"cell": {"a": 3.201, "c": 25.276}, "sites": [["W", "1a", 0, 0, 0], ["W", "1b", "1/3", "2/3", 0.2461], ["Mo", "1a", 0, 0, 0.4917], ["Mo", "1b", "1/3", "2/3", 0.7455], ["Se", "1a", 0, 0, 0.6784], ["Se", "1a", 0, 0, 0.8125], ["S", "1a", 0, 0, 0.1847], ["S", "1a", 0, 0, 0.3075], ["S", "1b", "1/3", "2/3", 0.0614], ["S", "1b", "1/3", "2/3", 0.4305], ["S", "1b", "1/3", "2/3", 0.5529], ["S", "1b", "1/3", "2/3", 0.9386]], "relaxed_in": "r²SCAN+rVV10", "starting_structure": "a calculated one from the Alexandria database"}, "ground_state": {"method": "r²SCAN+rVV10", "program": "our DFT code", "energy_above_hull_meV_per_atom": 10, "magnetic_order": "none"}, "notes_on_the_results": {"notes": ["Charges from +2 to −2 were calculated, in a supercell of 108 atoms whose images lie 9.6 Å apart. There, at one mean-value k-point, away from Γ, VASP relaxed eleven defect structures with PBEsol, and then, with r²SCAN+rVV10, the best at each charge that the defect held. A relaxation stops, often at its first step in the second functional, once it is predicted to gain under 4 meV more in the first or 8 meV in the second, and that gain is counted. One that runs out of steps may have up to 50 meV left. The size correction (after Kumagai and Oba) uses a static permittivity taken as 5.9 to 14.6 by axis. In our DFT code's perturbation theory with r²SCAN a polar vibration is too near zero in frequency to fix the permittivity, and that vibration is taken as real and very soft. Of three sites it is on the one that is lowest at a charge of +2, by 0.22 and 0.24 eV in PBEsol. Its other charges were started only there, and on another site its levels may differ. Of the six sites that S has, only three were calculated.", "VASP then ran HSE06 on three of the defect's structures and on the perfect cell, with the atoms held. Those are the states that were stable in r²SCAN or might become so, and the hybrid hasn't tested any other charge. The valence-band top is the perfect cell's highest level, moved by r²SCAN's step from its k-point to the true top, and the gap of 1.1 eV is HSE06's by our DFT code. These values leave out spin–orbit coupling, which narrows the ground state's gap by 0.02 eV.", "Its levels in HSE06 aren't settled, since not every run finished soundly.", "Counting from the valence-band top, the study from r²SCAN+rVV10's energies, in the same gap, has (0/−1) at 0.79 eV; (−1/−2) at 1.09 eV.", "These further numbers aren't settled. By HSE06's own states, at 0 and −1, (0/−1) lies 0.39 eV below the conduction-band bottom.", "The remaining notes are on the crystal's structure and ground state.", "At its size, the gap in r²SCAN+rVV10 is typically 20 to 40% too narrow, by our tests, and can be under half the real one."]}, "run_times": {"this_property": ["Our DFT code, r²SCAN single point, 2 runs (12 atoms): 10 s (49 k-points) and 19 s (225 k-points) on 4 vCPUs (AMD EPYC).", "Our DFT code, r²SCAN single point with band energies (12 atoms, 144 k-points, bands at 122 k-points): 15 s on 16 vCPUs (AMD EPYC).", "Our DFT code, r²SCAN single point with band energies, 2 runs (12 atoms, 144 k-points): 19 s (bands at 21 k-points) and 24 s (bands at 38 k-points) on 4 vCPUs (AMD EPYC).", "Our DFT code, HSE06 single point with band energies (12 atoms, 144 k-points, bands at 2 k-points): 66 min on 16 vCPUs (Intel Xeon).", "Our DFT code, HSE06 single point (12 atoms, 144 k-points): 51 min on 16 vCPUs (Intel Xeon).", "Our DFT code, r²SCAN single point with band energies (12 atoms, 144 k-points, bands at 4 k-points): 21 s on 4 vCPUs (Intel Xeon).", "Our DFT code, r²SCAN DFPT Γ-point phonons, permittivity and Born charges with their ground state (12 atoms, 144 k-points, further k-points of its own for the field's response): 80 s on 16 vCPUs (Intel Xeon).", "pydefect, finite-size charge corrections, 12 runs: 2 to 4 s each on 4 vCPUs, summing to 31 s.", "Its runs, timed or not, include those on the perfect crystal, and the semilocal search for the defect's structures."]}}